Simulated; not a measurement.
{"formula": "Sc2CrF8", "space_group": "C2/m", "property": "magnetic ordering temperature, exchange couplings and magnons", "method": {"name": "r²SCAN+U (U = 1 eV on Cr) fit to collinear orders' energies, with a classical Monte Carlo", "program": "Our DFT code and UppASD 6.0.2", "known_error": "On oxides and fluorides with a U it was mostly too low, and came within a quarter of the measured ordering temperature for 7 of 9 in our first test but only 1 of 11 in a second, where it gave 0.1 to 2 times the measured one, and it was far too high for a ferromagnetic iodide."}, "notes": ["These values belong to the calculated collinear order, which may well not be the real one, and another order would have others.", "The couplings are from the energies of collinear orders, with the relaxed crystal held. 10 runs were made, in cells of up to 22 atoms. The k-meshes have 36 to 45 points.", "The model leaves out anisotropy, which can hold a collinear order against a small gain.", "The Curie–Weiss temperature is much rougher than an ordering temperature, and can have the wrong sign where couplings compete.", "A coupling's neighbours are the number of such pairs that an atom of its first site has, on average.", "With the same couplings, quantum spins S would have mean-field and Curie–Weiss temperatures (S + 1)/S times as large as these classical ones.", "With a U the couplings and magnons may still be too strong. Classical spins order too low, which can hide that in the temperature.", "The remaining notes are on the crystal's structure and ground state.", "In our tests on five chlorides and bromides, the gap in r²SCAN with a U was up to 1.5 eV too narrow. We have tested no fluoride, whose gap may be several eV too narrow.", "r²SCAN+U can choose the wrong magnetic order, or give one to a crystal that really has none."], "caution": "Some of these results are doubtful; see the notes after them.", "structure": {"cell": {"a": 8.572, "b": 6.481, "c": 5.165, "beta": 102.71}, "sites": [["Sc", "4i", 0.3191, 0, 0.5637], ["Cr", "2a", 0, 0, 0], ["F", "4i", 0.1684, 0, 0.8057], ["F", "4i", 0.4399, 0, 0.2612], ["F", "8j", 0.1478, 0.1926, 0.3108]], "relaxed_in": "r²SCAN+U (U = 1 eV on Cr)", "starting_structure": "a calculated one from the Alexandria database"}, "values": {"curie_temperature_K": null, "mean_field_temperature_K": null, "curie_weiss_temperature_K": 0.018, "model_keeps_the_order": false, "magnon_bandwidth_meV": null, "mean_spins_with_what_they_induce_μB": {"Cr": 4.0}, "chief_couplings": [{"pair": "Cr–Cr", "distance_Å": 5.17, "neighbours": 2, "J_meV": -0.02}, {"pair": "Cr–Cr", "distance_Å": 5.37, "neighbours": 4, "J_meV": 0.0}, {"pair": "Cr–Cr", "distance_Å": 6.48, "neighbours": 2, "J_meV": -0.12}, {"pair": "Cr–Cr", "distance_Å": 6.77, "neighbours": 4, "J_meV": 0.07}, {"pair": "Cr–Cr", "distance_Å": 8.29, "neighbours": 4, "J_meV": 0.0}]}, "ground_state": {"method": "r²SCAN+U", "program": "our DFT code", "energy_above_hull_meV_per_atom": 37, "magnetic_order": "ferromagnetic", "kind_of_order_is_decided_in_this_method": false}, "repeats": [{"of": "a fit to the energies of spin orders", "report": ["Where the record gives no value, any figure that this repeat has for it isn't a value either.", "Exchange couplings from the energies of collinear orders, by VASP with r²SCAN+U, with the relaxed crystal held. 10 runs were made, in cells of up to 22 atoms. The k-meshes have 18 to 24 points.", "They are fitted to E = −Σ J e·e over pairs of unit vectors, so a positive J favours parallel spins. There are 5 couplings, out to 8.3 Å, which take in those of longer bonds. The fit has no separate term for one bond within that reach, at 8.08 Å, so its coupling is either missing or taken in by others. They have as many terms as there are energies, so nothing tests the fit. The spins are Cr 4.0 μB, by the orders' net moments. One of the orders lies 0.19 meV per spin below the ground state's own.", "The chief couplings in meV, each with the first atom's number of such neighbours: Cr–Cr −0.03 (2 at 5.17 Å), −0.01 (4 at 5.37 Å), −0.13 (2 at 6.48 Å), +0.06 (4 at 6.77 Å), 0.00 (4 at 8.29 Å).", "All of one atom's couplings add up to: Cr −0.08 meV.", "Cooled in UppASD, the model ends in a spiral with a period of about 7.4 Å, 0.21 meV per spin below this order. That gain is 123.8% of the cooled state's energy. In that state the Cr–Cr pairs at 6.48 Å that are parallel in this order have a mean cosine of −0.81, and the Cr–Cr pairs at 6.77 Å that are parallel in this order have a mean cosine of +0.31.", "In a classical Monte Carlo (UppASD) the cooled state orders at 0.64 K, against 1.3 K in mean field. Since that state isn't the ground state's order, neither figure counts as a value. The Curie–Weiss temperature is −0.31 K for these classical spins, and would be (S + 1)/S times that for quantum spins S with the same magnons."], "run_times": {"this_calculation": ["UppASD, classical Heisenberg Monte Carlo temperature scan with the model's ground state (1 spin and 8 couplings per cell, supercells of some thousands of spins): 30 s on 16 vCPUs (AMD EPYC)."]}}], "notes_on_the_results": {"notes": ["They are fitted to E = −Σ J e·e over pairs of unit vectors, so a positive J favours parallel spins. There are 5 couplings, out to 8.3 Å, which take in those of longer bonds. The fit has no separate term for one bond within that reach, at 8.08 Å, so its coupling is either missing or taken in by others. They have as many terms as there are energies, so nothing tests the fit. One of the orders lies 0.14 meV per spin below the calculated order.", "All of one atom's couplings add up to: Cr 0.00 meV.", "Cooled in UppASD, the model ends in a spiral with a period of about 7.3 Å, 0.16 meV per spin below this order. That gain is 98.6% of the cooled state's energy. In that state the Cr–Cr pairs at 6.48 Å that are parallel in this order have a mean cosine of −0.78, and the Cr–Cr pairs at 6.77 Å that are parallel in this order have a mean cosine of +0.33.", "In a classical Monte Carlo (UppASD) the cooled state orders at 0.60 K, against 1.2 K in mean field. Since that state isn't the collinear order that was calculated, neither of its temperatures is given as a value.", "The remaining notes are on the crystal's structure and ground state.", "The lowest calculated mixture of competing phases rests on the fitted energy of Cr, with which that metal's compounds are usually off by 0.1 eV for each of its atoms, and seldom by over 0.3. Alloys and other metal-rich compounds of Cr are left out in r²SCAN+U, and one of them might lower the mixture.", "The magnetic order is undecided, since the lowest states are too close to rank with confidence.", "The gap depends on the order: in r²SCAN+U and on the same k-points, another state, with opposed spins and no net moment, has a gap that is 0.26 eV wider."]}, "run_times": {"this_property": ["Our DFT code, r²SCAN+U single point, 6 runs (22 atoms, 36 k-points, spin-polarised): 19 to 22 s each on 4 vCPUs (AMD EPYC), summing to 2.0 min.", "Our DFT code, r²SCAN+U single point, 4 runs (22 atoms, spin-polarised): from 10 s to 13 s (both of those: 40 k-points) on 16 vCPUs (AMD EPYC), summing to 45 s.", "UppASD, classical Heisenberg Monte Carlo temperature scan with the model's ground state (1 spin and 8 couplings per cell, supercells of some thousands of spins): 95 s on 16 vCPUs (AMD EPYC).", "Together these used 45 vCPU-minutes."]}}